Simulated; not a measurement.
{"formula": "AgSbO3", "space_group": "Fd-3m", "property": "point defect", "of": {"defect": "O vacancy"}, "method": {"name": "r²SCAN supercell at one k-point, searched from several starting structures in PBEsol, corrected for its size, and set against HSE06's band edges", "program": "VASP 6.6.1, with our DFT code for the band edges and the permittivity, and pydefect 0.10.1 for the correction", "known_error": "Seven anion vacancies' levels were 0.6 eV from measured ones on average; formation energies were 0.5 eV off for Schottky and Frenkel pairs, nearly all in halides, and a like calculation of neutral oxygen vacancies was 0.8 eV off."}, "notes": ["Charges from +2 to 0 were calculated, in a supercell of 80 atoms whose images lie 10.3 Å apart. There, at one mean-value k-point, away from Γ, VASP relaxed four defect structures with PBEsol, and then, with r²SCAN, the best at each charge that the defect held. A relaxation stops, often at its first step in the second functional, once it is predicted to gain under 4 meV more in the first or 8 meV in the second, and that gain is counted. One that runs out of steps may have up to 50 meV left. The size correction (after Kumagai and Oba) uses a static permittivity of 11.4.", "The band edges are HSE06's, by our DFT code, 2.1 eV apart. Aligned by the mean electrostatic potential, HSE06's valence-band top lies 0.92 eV below r²SCAN's, and its conduction-band bottom 0.33 eV above r²SCAN's, whose gap is 0.85 eV with the supercell's settings. These values leave out spin–orbit coupling, which narrows the ground state's gap by 0.13 eV. Unless it is said below, a deep level stays put while those edges move, so its depth changes by that edge's shift.", "The remaining notes are on the crystal's structure and ground state.", "r²SCAN puts Cu's and Ag's filled d levels too high, so such a compound's gap is typically 0.8 to 1.5 eV too narrow, and can close.", "With spin–orbit coupling a gap in r²SCAN is usually too narrow, so it needn't be nearer the real one than the gap without."], "caution": "Some of these results are doubtful; see the notes after them.", "values": {"stable_charges": null, "transition_levels": null, "formation_energy_with_fermi_level_at_valence_band_top_eV": null, "formation_energy_with_fermi_level_in_mid_gap_eV": null}, "structure": {"origin_choice": 2, "cell": {"a": 10.285}, "sites": [["Ag", "16c", 0, 0, 0], ["Sb", "16d", 0.5, 0.5, 0.5], ["O", "48f", 0.4257, 0.125, 0.125]], "relaxed_in": "r²SCAN", "starting_structure": "a measured one from the Crystallography Open Database"}, "ground_state": {"method": "r²SCAN", "program": "our DFT code", "energy_above_hull_meV_per_atom": 0, "magnetic_order": "none"}, "notes_on_the_results": {"notes": ["The defect's levels aren't settled, since at a charge of +2 and 0 the whole cell rearranged. Started from the same rearrangement, the perfect supercell falls by 1.09 eV in PBEsol, so at the search's rough settings the crystal itself isn't stable.", "These further numbers aren't settled. States at a charge of +2 and 0 aren't counted, since the whole cell rearranged. If they are counted, then by r²SCAN's own states, at +2 and 0, (+2/0) lies 0.38 eV below the conduction-band bottom. A rearranged cell's energy may include the 1.09 eV that the perfect supercell gains too. The formation energy in mid-gap is then 0.28 eV, under the conditions of growth that favour the defect most."]}, "run_times": {"this_property": ["Our DFT code, r²SCAN single point (20 atoms, 5×5×5 k-mesh): 6 s on 4 vCPUs (Intel Xeon 6975P-C).", "Our DFT code, HSE06 single point with band energies (20 atoms, 4×4×4 k-mesh, bands at 1 k-point): 78 s on 16 vCPUs (Intel Xeon).", "Our DFT code, r²SCAN single point with band energies (20 atoms, 4×4×4 k-mesh, bands at 4 k-points): 10 s on 4 vCPUs (Intel Xeon 6975P-C).", "Our DFT code, r²SCAN DFPT Γ-point phonons, permittivity and Born charges with their ground state (20 atoms, 5×5×5 k-mesh, further k-points of its own for the field's response): 3.3 min on 4 vCPUs (AMD EPYC 9R45).", "pydefect, finite-size charge corrections, 2 runs: 2 s each on 4 vCPUs (Intel Xeon).", "Its runs, timed or not, include those on the perfect crystal, and any on an element, but not those behind its hull of competing phases."]}}